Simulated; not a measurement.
{"formula": "Cs5AsP4S12", "space_group": "P4_2/m", "property": "band gap", "method": {"name": "HSE06, without phonons or spin–orbit coupling, but for the values that name the coupling", "program": "dft", "known_error": "In our tests on 150 semiconductors to which it gave 1 to 4 eV, HSE06 missed the measured gap by 0.3 eV on average, and was up to about 1 eV too narrow in ionic ones."}, "notes": ["HSE06's band edges were sought on its k-mesh, at points where the ground state's bands lie at or near their edges, and where its own levels pointed to a narrower gap. So a place that symmetry doesn't fix is usually taken from those bands, and is only rough.", "Coordinates of k are in the reciprocal axes of the conventional cell."], "structure": {"cell": {"a": 13.376, "c": 7.29}, "sites": [["Cs", "2a", 0, 0, 0], ["Cs", "4j", 0.3188, 0.3344, 0], ["Cs", "4j", 0.3255, 0.9623, 0], ["As", "2c", 0, 0.5, 0], ["P", "4j", 0.1113, 0.7444, 0], ["P", "4j", 0.2032, 0.6033, 0], ["S", "4j", 0.0324, 0.3105, 0], ["S", "4j", 0.3483, 0.6279, 0], ["S", "8k", 0.1447, 0.8169, 0.233], ["S", "8k", 0.1488, 0.5273, 0.225]], "relaxed_in": "r²SCAN+rVV10", "starting_structure": "a measured one from the Crystallography Open Database"}, "values": {"band_gap_eV": 3.07, "gap_type": "indirect", "valence_top_at": "near k = (0, 0, 0.27)", "conduction_bottom_at": "M", "least_direct_gap_eV": 3.14, "least_direct_gap_at": "Γ", "band_gap_with_spin_orbit_eV": 3.05}, "ground_state": {"method": "r²SCAN+rVV10", "program": "dft", "energy_above_hull_meV_per_atom": 0, "band_gap_eV": 2.52, "magnetic_order": "none"}, "notes_on_the_results": {"notes": ["The gap with spin–orbit coupling is HSE06's, less the 0.02 eV that the coupling takes from the gap in r²SCAN on this structure."]}, "run_times": {"this_property": ["HSE06 single point with band energies (44 atoms, 4 k-points, bands at 5 k-points): 49 s on 32 vCPUs (AMD EPYC).", "r²SCAN single point (44 atoms, 8 k-points): 32 s on 4 vCPUs (AMD EPYC).", "r²SCAN single point (44 atoms, 45 k-points): 12 s on 16 vCPUs (AMD EPYC).", "r²SCAN single point with band energies, 3 runs (44 atoms, 8 k-points): from 16 s (bands at 9 k-points) to 45 s (bands at 46 k-points) on 16 vCPUs (AMD EPYC), summing to 93 s.", "r²SCAN+SOC single point with band energies (44 atoms, 8 k-points, with a search for the band edges over many further k-points): 54 s on 16 vCPUs (AMD EPYC).", "Together these used 71 vCPU-minutes.", "Of these, the runs added for a study of the band edges with spin–orbit coupling (methods run: r²SCAN, r²SCAN+SOC) used 45 vCPU-minutes.", "A calculation may also rest on runs that weren't added for it."]}}